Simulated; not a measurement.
{"formula": "CaSiO3", "space_group": "P-1", "property": "point defect", "of": {"defect": "interstitial Si"}, "method": {"name": "r²SCAN supercell at one k-point, searched from several starting structures in PBEsol, corrected for its size, and set against HSE06's band edges", "program": "VASP 6.6.1, with our DFT code for the band edges and the permittivity, and pydefect 0.10.1 for the correction", "known_error": "This sort of defect wasn't checked systematically, but donors' levels deeper than 0.1 eV were 0.4 eV from measured ones on average, and anion vacancies' 0.6 eV; formation energies were 0.5 eV off for Schottky and Frenkel pairs, nearly all in halides, and a like calculation of neutral oxygen vacancies was 0.8 eV off."}, "notes": ["Charges from +4 to −2 were calculated, in a supercell of 60 atoms whose images lie 9.5 Å apart. There, at one mean-value k-point, away from Γ, VASP relaxed 26 defect structures with PBEsol, and then, with r²SCAN, the best at each charge that the defect held. A relaxation stops, often at its first step in the second functional, once it is predicted to gain under 4 meV more in the first or 8 meV in the second, and that gain is counted. One that runs out of steps may have up to 50 meV left. The size correction (after Kumagai and Oba) uses a static permittivity of 6.8 to 7.3 by axis.", "The remaining notes are on the crystal's structure and ground state.", "The gap in r²SCAN is typically 20 to 30% too narrow, by our tests."], "caution": "Some of these results are doubtful; see the notes after them.", "values": {"host_band_gap_eV": 6.66, "stable_charges": null, "transition_levels": [{"charges": "+4/+2", "above_valence_band_eV": 2.49, "below_conduction_band_eV": 4.17}, {"charges": "+2/+1", "above_valence_band_eV": 4.47, "below_conduction_band_eV": 2.2}, {"charges": "+1/0", "above_valence_band_eV": null, "below_conduction_band_eV": null}, {"charges": "0/-1", "above_valence_band_eV": null, "below_conduction_band_eV": null}, {"charges": "-1/-2", "above_valence_band_eV": 5.69, "below_conduction_band_eV": 0.97}], "formation_energy_with_fermi_level_at_valence_band_top_eV": {"+4": -9.01, "+3": -6.11, "+2": -4.03, "+1": 0.44, "0": null, "-1": 9.99, "-2": 15.69}, "formation_energy_with_fermi_level_in_mid_gap_eV": 2.63, "growth_for_these_energies": {"favours_the_defect": "most", "chemical_potentials_from_elements_at_0_K_eV": {"Si": 0.0}, "in_equilibrium_with": ["elemental Si"]}, "opposite_growth": {"chemical_potentials_from_elements_at_0_K_eV": {"Si": -7.26}, "in_equilibrium_with": ["O₂ gas at 1000 K and 1 bar", "solid Ca₈Si₅O₁₈ from the Materials Project"], "adds_to_formation_energy_eV": 7.26}, "unpaired_electrons": {"+4": 0, "+2": 0, "+1": 1, "0": 0, "-1": 1, "-2": 0}, "capture_of_a_carrier": {"charge_before": 4, "captures": "electron", "zero_phonon_line_eV": 3.76, "relaxation_energy_eV": 1.98, "mean_phonon_energy_meV": 25, "huang_rhys_factor": 78.1, "classical_barrier_to_nonradiative_capture_eV": 0.4, "emission_peak_if_radiative_eV": 1.78, "emission_width_at_300_K_eV": 0.78}}, "structure": {"cell": {"a": 7.075, "b": 7.32, "c": 7.925, "alpha": 103.42, "beta": 95.33, "gamma": 90.05}, "sites": [["Ca", "2i", 0.0289, 0.2509, 0.0054], ["Ca", "2i", 0.2602, 0.9235, 0.6996], ["Ca", "2i", 0.2633, 0.4293, 0.7039], ["Si", "2i", 0.2302, 0.5462, 0.3152], ["Si", "2i", 0.2308, 0.1119, 0.3149], ["Si", "2i", 0.4434, 0.7763, 0.103], ["O", "2i", 0.0346, 0.5634, 0.1983], ["O", "2i", 0.0357, 0.036, 0.1963], ["O", "2i", 0.2348, 0.1266, 0.5183], ["O", "2i", 0.2358, 0.6328, 0.5199], ["O", "2i", 0.2724, 0.3208, 0.2801], ["O", "2i", 0.2998, 0.731, 0.9288], ["O", "2i", 0.3298, 0.2267, 0.9021], ["O", "2i", 0.4063, 0.6293, 0.2296], ["O", "2i", 0.4075, 0.9877, 0.2273]], "relaxed_in": "r²SCAN", "starting_structure": "a measured one from the Crystallography Open Database"}, "ground_state": {"method": "r²SCAN", "program": "our DFT code", "energy_above_hull_meV_per_atom": 0, "magnetic_order": "none"}, "notes_on_the_results": {"notes": ["Aligned by the mean electrostatic potential, HSE06's valence-band top lies 0.80 eV below r²SCAN's, and its conduction-band bottom 0.30 eV above r²SCAN's, whose gap is 5.56 eV with the supercell's settings. Unless it is said below, a deep level stays put while those edges move, so its depth changes by that edge's shift.", "The level (+4/+2) takes more than one electron at once (negative U), and there the charge +3 lies 0.41 eV higher.", "At a charge of +2, it has 3 O at 1.74 to 1.79 Å. At a charge of +1, with one unpaired electron and 52% of the atoms' spin on one Si, it has 2 O at 1.76 to 1.80 Å, and 2 O atoms have moved 0.6 to 0.7 Å off their sites. At a charge of +4, it has 4 O at 1.61 to 1.69 Å, and 2 O atoms have moved 0.8 to 0.9 Å towards it. At a charge of −1, with one unpaired electron and 50% of the atoms' spin on one Si, it has 1 O at 1.70 Å, and one O atom has moved 1.9 Å away from it. At a charge of −2, it has 1 O at 1.77 Å, and one O atom has moved 1.9 Å away from it.", "At a charge of +4 the defect can capture an electron from the conduction-band bottom, which frees 3.76 eV. The atoms then move, by 9.2 amu^½ Å in mass-weighted distance, and give 1.98 eV to phonons, so the emission peaks at 1.78 eV. Of that relaxation, 0.52 eV is the correction for the cell's size, mostly for the ions' polarisation beyond it. The motion and its forces are only those within the cell. By the forces that set off that motion, the phonons' mean energy is 25 meV, and so the Huang–Rhys factor is 78. That makes the band 0.53 eV wide at half its height in the cold, and 0.78 eV at 300 K. The two states' parabolas cross 0.40 eV up, which is the classical barrier to capture without light. Any error in HSE06's gap passes into these energies. This capture is at the level (+4/+3), 2.90 eV above the valence-band top and 3.76 eV below the conduction-band bottom. That isn't among the levels above, since the state at a charge of +3 misses being stable by 0.41 eV where it comes nearest. In that state, with one unpaired electron and 43% of the atoms' spin on one Si, it has 4 O at 1.68 to 1.91 Å, and one O atom has moved 0.9 Å towards it. Stiff modes rule the phonons' mean energy, so the Huang–Rhys factor is a lower bound. In our tests in GaN, this method's emission peaks were 0.15 to 0.9 eV too low.", "The closed shell at a charge of 0 came out unstable beside a stable open one, from whose structure it wasn't started. So a lower form or spin of it may have been missed, and its energy and levels aren't settled.", "These numbers aren't settled, and are only for information. The charges that came out stable are +4, +2, +1, −1 and −2. With the Fermi level at the valence-band top, the formation energy came out at 5.67 eV at a charge of 0. Counted from the valence-band top, the runs put the level (+1/−1) at 4.78 eV.", "O₂ is taken as no richer than at 1000 K and 1 bar, and all else is at 0 K. With the Fermi level less than 2.25 eV above the valence-band top its energy is below zero, so it would form until it had pushed the Fermi level back.", "The size correction reaches 5.5 eV, so the energy at a charge of +4, +3 and +2 is less sure. Its structure at a charge of 0 isn't described here, and may differ by bonds that are broken or made. Each charge's spin was chosen at a k-point that splits degenerate levels, and in PBEsol unless another came close there, so a higher one may be the true one. Only its likeliest places were calculated, so a lower one may have been missed. Only the nearest neighbours are listed, so longer bonds may be left out. HSE06 often makes so wide a gap too narrow, by a few tenths of an eV or, in the widest, by over 2 eV, so levels may lie further from one edge or both than is given, and one just inside the true gap may be missed. The edges' error also passes into the formation energies of charged states, and of those with a shallow or localised carrier."]}, "run_times": {"this_property": ["Our DFT code, r²SCAN single point (30 atoms, 24 k-points): 17 s on 4 vCPUs (AMD EPYC).", "Our DFT code, HSE06 single point with band energies (30 atoms, 18 k-points, bands at 1 k-point): 2.3 min on 16 vCPUs (AMD EPYC).", "Our DFT code, r²SCAN single point with band energies (30 atoms, 48 k-points, bands at 4 k-points): 10 s on 16 vCPUs (AMD EPYC).", "Our DFT code, r²SCAN DFPT Γ-point phonons, permittivity and Born charges with their ground state (30 atoms, 24 k-points, further k-points of its own for the field's response): 79 s on 16 vCPUs (Intel Xeon).", "pydefect, finite-size charge corrections, 29 runs: 2 to 3 s each on 4 vCPUs (Intel Xeon), summing to 59 s.", "Its runs, timed or not, include those on the perfect crystal, and any on an element, but not those behind its hull of competing phases."]}}